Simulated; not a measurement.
{"formula": "Cu7P12S9Cl7", "space_group": "P6_3mc", "property": "orbital make-up of the electronic states", "method": {"name": "r²SCAN, with Löwdin's projections of the states", "program": "our DFT code", "known_error": "In our tests on 61 crystals, our DFT code and VASP agreed within 0.05 eV on a centre and 1 point on a share nine times in ten, but another choice of orbitals often changes a share by 10 to 60% of itself, and typically moves a centre by 0.1 eV, or by 0.3 for an early metal's d and 0.7 for a metal's p."}, "notes": ["Our DFT code projects the states on free atoms' orbitals, made orthogonal by Löwdin's method, and our own script averages over energy, so counts and shares are approximate.", "A shell's centre is the mean energy of the middle 80% of its filled states, over all its element's atoms, and its marks are the means around their 10% and 90% points. Its count includes its share of the bonds, so a formally empty shell has one too.", "Energies are from the valence-band top, and states are counted down to −12 eV, or −17 for P 3p, S 3p and Cl 3p. A shell may have gaps between its marks, so its centre is a mean and needn't be a level. Weight in a distant band can pull a mark far out, and the centre too.", "The shares of the highest filled and the lowest empty state are means over any states that are degenerate with them. Those within 0.3 eV can differ, since a flatter band nearby can outweigh that state.", "The rest of the states lies in shells that aren't named, such as most elements' outer s, or in no orbital, as between the atoms. Most metals' empty p shells aren't projected on, so their neighbours' counts and shares take in part of that weight.", "The remaining notes are on the crystal's structure and ground state.", "r²SCAN binds monovalent Cu in halides too weakly against divalent Cu and the metal, by 0.3 to 0.5 eV for each Cu atom in our tests against measurement. So it makes the real CuCl, CuBr and CuI unstable, and halides with less Cu too stable.", "r²SCAN puts Cu's and Ag's filled d levels too high, so such a compound's gap is typically 0.6 to 1.1 eV too narrow, and can close."], "values": {"filled_shells": {"Cu 3d": {"electrons_per_atom": 9.7, "centre_eV": -1.76, "lower_mark_eV": -3.9, "upper_mark_eV": -0.6}, "P 3p": {"electrons_per_atom": 3.2, "centre_eV": null, "lower_mark_eV": null, "upper_mark_eV": -1.3}, "S 3p": {"electrons_per_atom": 4.2, "centre_eV": null, "lower_mark_eV": null, "upper_mark_eV": -1.6}, "Cl 3p": {"electrons_per_atom": 5.6, "centre_eV": -3.3, "lower_mark_eV": -5.0, "upper_mark_eV": -0.8}}, "shares_within_0.3_eV_of_the_valence_band_top_percent": {"Cu 3d": 54, "Cl 3p": 21, "P 3p": 16, "S 3p": 3, "the rest": 6}, "shares_within_0.3_eV_of_the_conduction_band_bottom_percent": {"S 3p": 37, "P 3p": 28, "Cu 3d": 3, "Cl 3p": 2, "the rest": 30}, "shares_of_the_highest_filled_state_percent": {"Cu 3d": 53, "Cl 3p": 24, "P 3p": 16, "S 3p": 2, "the rest": 5}, "shares_of_the_lowest_empty_state_percent": {"S 3p": 38, "P 3p": 28, "Cu 3d": 3, "Cl 3p": 1, "the rest": 30}}, "structure": {"cell": {"a": 16.599, "c": 6.252}, "sites": [["Cu", "2b", "1/3", "2/3", 0], ["Cu", "6c", 0.0788, 0.9212, 0.0458], ["Cu", "6c", 0.4552, 0.5448, 0.5525], ["P", "6c", 0.1488, 0.8512, 0.1593], ["P", "6c", 0.2605, 0.7395, 0.135], ["P", "12d", 0.1675, 0.4751, 0.4238], ["S", "6c", 0.2031, 0.7969, 0.9318], ["S", "12d", 0.0702, 0.3373, 0.3515], ["Cl", "2b", "1/3", "2/3", 0.6389], ["Cl", "6c", 0.0733, 0.9267, 0.6732], ["Cl", "6c", 0.4697, 0.5303, 0.9144]], "relaxed_in": "r²SCAN", "starting_structure": "a calculated one from the Materials Project"}, "ground_state": {"method": "r²SCAN", "program": "our DFT code", "energy_above_hull_meV_per_atom": 1, "magnetic_order": "none"}, "notes_on_the_results": {"notes": ["Part of P 3p lies far down, among the s bands, which pull its lower mark down to −11.4 eV, and can pull its centre too, which comes out at −4.89 eV, so neither is given as a value.", "Part of S 3p lies far down, among the s bands, which pull its lower mark down to −8.3 eV, and can pull its centre too, which comes out at −3.90 eV, so neither is given as a value."]}, "run_times": {"this_property": ["Our DFT code, r²SCAN single point with density of states (70 atoms, 36 k-points, 144-point k-mesh for the density of states): 11 min on 16 vCPUs (Intel Xeon)."]}}